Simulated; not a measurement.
{"material": "amorphous Cu₇₀Zr₁₈Si₁₂", "nominal_atomic_percent": {"Cu": 70.0, "Si": 12.0, "Zr": 18.0}, "how_its_cells_were_made": "The learned potential PET-MAD-S 1.6 cooled 6 melts of about 100 atoms (starting temperature 1800 to 2200 K) at 20 to 24 K/ps, with its pressure corrected to DFT's, to 45% of their starting temperature, and then to 300 K in a few ps. VASP, in r²SCAN at one k-point, without spin, then relaxed each glass's atoms and volume at 0 K. So fast a quench leaves more disorder than a real glass has, and the composition may really crystallise or unmix.", "cell": "Number 1 of 6. One cell's values scatter about the glass's.", "atoms_in_the_cell": {"Cu": 70, "Si": 12, "Zr": 18}, "structure": {"method": "A learned potential's quench, relaxed in r²SCAN by VASP.", "cubic_cell_side_angstrom": 11.135, "positions_angstrom": {"Cu": [[7.44, 10.33, 6.54], [0.17, 1.41, 1.39], [5.83, 8.15, 6.86], [7.14, 11.06, 2.43], [3.25, 11.08, 8.84], [6.27, 7.78, 0.1], [3.24, 2.58, 5.43], [8.1, 1.47, 4.25], [8.72, 0.36, 8.33], [4.14, 9.21, 5.32], [1.83, 4.07, 3.9], [1.96, 1.86, 3.15], [3.38, 0.24, 6.35], [4.18, 0.51, 11.03], [5.86, 4.8, 2.8], [3.88, 2.44, 9.49], [7.54, 6.52, 3.7], [10.65, 8.95, 9.75], [8.07, 7.98, 5.86], [10.85, 4.53, 7.07], [1.59, 6.72, 7.96], [3.81, 5.2, 4.58], [2.05, 8.92, 2.09], [1.66, 8.93, 4.49], [5.42, 5.5, 0.28], [10.67, 8.85, 3.03], [7.03, 6.13, 7.36], [4.92, 9.42, 9.84], [9.14, 2.31, 1.17], [0.14, 7.79, 0.88], [5.6, 6.66, 5.0], [0.0, 0.02, 8.7], [0.83, 4.37, 9.23], [0.46, 6.74, 5.85], [9.94, 6.18, 2.01], [10.1, 2.36, 7.92], [0.57, 2.8, 5.59], [10.91, 2.15, 10.15], [3.4, 5.09, 1.93], [7.27, 3.73, 0.5], [0.22, 10.11, 0.9], [5.47, 6.91, 9.14], [9.22, 3.13, 5.68], [1.24, 5.55, 0.7], [4.83, 3.15, 0.64], [5.66, 7.11, 2.33], [7.61, 5.9, 9.84], [8.37, 2.42, 9.81], [6.28, 8.87, 4.09], [6.61, 1.41, 0.54], [2.35, 0.11, 1.44], [4.11, 3.17, 3.24], [5.04, 1.78, 7.13], [9.19, 7.37, 10.85], [8.6, 5.45, 5.7], [7.67, 5.99, 1.22], [4.51, 5.89, 7.13], [10.47, 2.06, 3.6], [9.77, 6.97, 4.25], [10.46, 8.87, 5.47], [8.42, 9.98, 4.3], [0.65, 10.92, 3.36], [2.87, 7.18, 5.85], [5.08, 10.23, 7.43], [8.46, 4.21, 7.96], [3.71, 7.6, 3.57], [3.13, 10.84, 3.82], [0.05, 3.95, 2.19], [6.38, 2.4, 2.79], [2.06, 4.77, 6.4]], "Si": [[0.44, 6.7, 9.97], [1.49, 0.48, 10.46], [3.69, 8.06, 8.11], [3.87, 3.76, 7.4], [4.34, 1.18, 2.18], [7.54, 1.78, 6.8], [1.49, 0.71, 5.32], [9.79, 9.48, 7.59], [9.56, 0.05, 2.57], [6.72, 10.14, 0.15], [3.51, 7.22, 1.04], [10.78, 4.82, 4.62]], "Zr": [[3.2, 5.54, 9.83], [9.17, 11.07, 10.95], [8.48, 4.05, 3.12], [9.86, 4.61, 10.91], [1.73, 2.04, 7.92], [9.72, 6.74, 7.99], [2.14, 2.95, 0.47], [1.5, 9.45, 7.08], [5.99, 3.96, 9.08], [7.59, 8.82, 9.04], [8.22, 8.59, 1.94], [5.64, 0.45, 4.71], [2.25, 8.88, 10.38], [1.28, 6.57, 3.19], [4.71, 9.62, 1.85], [6.22, 3.83, 5.55], [6.23, 0.68, 9.17], [10.04, 0.43, 5.85]]}}, "density": {"method": "The volume that VASP's r²SCAN gave after the learned potential's quench.", "known_error": "Against 31 measured amorphous metals it was 3% high on average, and its root-mean-square error in a change was 9%.", "g_per_cm3": 7.73}, "resistivity": {"method": "Calculated by the Kubo–Greenwood formula, in r²SCAN without spin, by our plane-wave PAW DFT code, at 500 eV on a shifted 3×3×3 mesh. The formula's delta function is broadened to a half-width of 0.1 eV at 1/e of its height. The conductivity is averaged over the axes. The structure is VASP's relaxed one, with no thermal motion, so the temperature enters only by the Fermi function. Spin–orbit coupling, localisation beyond the cell, and a real sample's impurities, voids and surfaces are left out.", "known_error": "It narrowly missed our bar on 93 measured amorphous metals with under 40% of Mn, Fe and Co. It was about 10% low on average, and the root-mean-square error of the logarithm was 26% (32% among films), against 53% for one constant. By a split made afterwards, the 71 that are based on transition metals give 21% against 28%, with 83% of clearly different pairs in the right order, where our bar is 85%. All ten that measure over 300 µΩ cm came out at 0.4 to 0.7 of that. Only one of the 93 held nitrogen, and none was a boride or phosphide of an early transition metal.", "at_300_k_microohm_cm": 162.0, "at_other_broadenings_microohm_cm": {"0.05 eV": 180.0, "0.2 eV": 159.0, "0.4 eV": 156.0}, "notes_on_the_results": {"cautions": ["Among the checked alloys that were calculated at 100 to 200 µΩ cm, one constant did as well as this method (22%), so a small difference from another such alloy may not be real."]}}, "density_of_states": {"method": "Our sums over the same levels, in r²SCAN without spin, by our plane-wave PAW DFT code, each broadened by exp(−x²/s²) with s = 0.15 eV, and counting both spins.", "known_error": "It wasn't checked against measurements. A measured Sommerfeld coefficient is larger than the bare one, by the electrons' coupling to vibrations and spins.", "at_the_fermi_level_per_ev_and_atom": 0.45}, "run_times": ["r²SCAN ground state and Kubo–Greenwood sums in our DFT code (100 atoms): 246 s on 16 vCPUs (AMD EPYC)."]}